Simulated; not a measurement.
{"formula": "Ba4NpTa3O12", "space_group": "Im-3m", "property": "relaxed structure and formation energy", "method": {"name": "r²SCAN+U (U = 1 eV on Np)", "program": "dft", "known_error": "On 18 oxides and halides of Np and Pu in our tests, each left out of the fit of its elements' energies, it missed measured formation enthalpies by 0.04 eV per atom on average, but, partly against estimated enthalpies, it put some halides 0.05 to 0.27 too low."}, "notes": ["A learned potential took the relaxation's first steps, and DFT finished it. No distortion of lower symmetry was looked for, except any that an order of spins or orbitals brings, so the crystal may be unstable against one.", "The values with spin–orbit coupling rest on a further run, with no atom moved and the spins started along c. All the others leave it out.", "The hull is built from a list of measured and predicted phases of these elements, in the same method. Most of those were relaxed by a learned potential and then loosely by DFT, which in a few left the potential's cell as it was.", "The energies of the metals with a U, and of O₂, F₂ and Cl₂, each have a shift that is fitted to measured formation enthalpies.", "The states at the Fermi level are averaged over about 0.1 eV.", "A label such as O1 counts that element's sites, in the structure's order.", "The formation energy is relative to bcc Ba, Np's fitted energy, bcc Ta and O₂'s fitted energy.", "Our list of phases has no other structure of this formula, so none was compared.", "The moments on neptunium are the spins alone, without the orbital moment, which opposes the spin and is usually as large or larger. The real moments on neptunium, and their order, may be quite different, or they may vanish.", "Neptunium has no stable isotope, so this crystal is radioactive.", "The formation energy isn't corrected for spin–orbit coupling.", "r²SCAN+U can choose the wrong magnetic order, or give one to a crystal that really has none."], "caution": "Some of these results are doubtful; see the notes after them.", "structure": {"cell": {"a": 8.369}, "sites": [["Ba", "8c", 0.25, 0.25, 0.25], ["Np", "2a", 0, 0, 0], ["Ta", "6b", 0, 0.5, 0.5], ["O", "12d", 0.25, 0, 0.5], ["O", "12e", 0.2636, 0, 0]], "relaxed_in": "r²SCAN+U (U = 1 eV on Np)", "before_relaxation": {"source": "a calculated one from the Alexandria database", "space_group": "Im-3m", "cell": {"a": 8.427}, "sites": [["Ba", "8c", 0.25, 0.25, 0.25], ["Np", "2a", 0, 0, 0], ["Ta", "6b", 0, 0.5, 0.5], ["O", "12d", 0.25, 0, 0.5], ["O", "12e", 0.2625, 0, 0]]}}, "values": {"formation_energy_eV_per_atom": -3.236, "energy_above_hull_meV_per_atom": 79, "band_gap_eV": 0.0, "states_at_fermi_level_per_eV_per_atom": 0.33, "unenhanced_sommerfeld_coefficient_mJ_per_K2_per_mol_of_atoms": 0.78, "density_g_per_cm3": 8.62, "volume_Å3_per_atom": 14.65, "magnetic_order": "antiferromagnetic", "kind_of_order_is_decided_in_this_method": true, "net_moment_μB_per_formula_unit": 0.0, "band_gap_with_spin_orbit_eV": 0.0, "states_at_fermi_level_with_spin_orbit_per_eV_per_atom": 0.3, "dimensions_of_bonding": 3, "is_polar": false, "nearest_neighbours_Å": {"Ta–O": 1.98, "Np–O": 2.21, "Ba–O": 2.96}, "neighbours": {"Ba": "12 O at 2.96 Å [BaO₁₂ cuboctahedron]", "Np": "6 O at 2.21 Å [NpO₆ octahedron]", "Ta": "6 O (2 at 1.98 and 4 at 2.09 Å) [TaO₆ octahedron]", "O1": "2 Ta at 2.09 Å (180° apart) and 4 Ba at 2.96 Å", "O2": "1 Ta at 1.98 Å, 1 Np at 2.21 Å and 4 Ba at 2.96 Å"}, "shortest_distances_of_other_pairs_Å": {"Ba–Np": 3.62, "Ba–Ta": 3.62}, "lowest_mixture_of_other_formulas": [{"formula": "Ba5Ta4O15", "space_group": "P-3m1", "share_of_atoms": 0.72, "formation_energy_eV_per_atom": -3.408, "structure_is_from": "the Materials Project"}, {"formula": "BaNpO3", "space_group": "Pnma", "share_of_atoms": 0.25, "formation_energy_eV_per_atom": -3.444, "structure_is_by_analogy": true}, {"formula": "Ta", "space_group": "P-42_1m", "share_of_atoms": 0.03, "formation_energy_eV_per_atom": -0.01, "lies_below_the_elements_reference": true, "structure_is_from": "the Materials Project"}], "energy_above_that_mixture_meV_per_atom": 79}, "notes_on_the_results": {"notes": ["Through its 12 O, Ba shares faces with 6 Ba, 2 Np and 6 Ta, and corners with 12 Ba. Through its 6 O, Np shares faces with 8 Ba, and corners with 6 Ta. Through its 6 O, Ta shares faces with 8 Ba, and corners with 2 Np and 4 Ta (Ta–O–Ta 180°).", "Occupations of the f shells' natural orbitals, out of 1 for each spin, with U = 1 eV on Np: Np, majority 0.99, 0.98 × 2, 0.18 × 2, 0.17, 0.02 and minority 0.10 × 3, 0.04 × 3, 0.01. These 5f orbitals are found without spin–orbit coupling, which would mix them, so the real states are combinations of them.", "The electrons with a U may settle in several states, and this is the lowest that a search found in this cell.", "Its Fermi level lies about 0.8 eV above a gap of about 1.5 eV, with 6 electrons between them for every 40 atoms.", "The crystal comes out as a metal with its U, which suits insulators: a U favours moments, and an order of charges or orbitals that would open a gap can be missed."]}, "run_times": {"relaxation_and_ground_state": ["The learned potential PET-OMat, first guess at the structure, which DFT may not use (20 atoms): 10 s on 4 vCPUs (AMD EPYC).", "r²SCAN+U single point, 15 runs (20 atoms): from 22 s (5×5×5 k-mesh, light settings) to 90 s (32 k-points, spin-polarised) on 4 vCPUs (Intel Xeon), summing to 11 min.", "r²SCAN+U single point, 14 runs (spin-polarised): from 8 s (20 atoms, 5×5×5 k-mesh, light settings) to 3.7 min (40 atoms, 256 k-points) on 16 vCPUs, summing to 10 min.", "r²SCAN+U search for the lowest filling of the orbitals, 2 runs (spin-polarised, light settings): 46 s (40 atoms, 4 k-points) and 3.1 min (20 atoms, 2×2×2 k-mesh) on 4 vCPUs (Intel Xeon).", "r²SCAN+U relaxation (20 atoms, 5×5×5 k-mesh, spin-polarised, 6 steps): 53 s on 16 vCPUs (Intel Xeon).", "r²SCAN+U single point with band energies (40 atoms, 256 k-points, bands at 94 k-points, spin-polarised): 5.7 min on 16 vCPUs (Intel Xeon).", "r²SCAN+U single point with density of states (40 atoms, 32 k-points, 256-point k-mesh for the density of states, spin-polarised): 82 s on 16 vCPUs (Intel Xeon).", "r²SCAN+U+SOC single point with density of states (40 atoms, 32 k-points, 256-point k-mesh for the density of states): 27 min on 32 vCPUs (Intel Xeon).", "Together these used 20 vCPU-hours."]}}